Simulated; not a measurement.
{"formula": "Sr2IrGe", "space_group": "Amm2", "property": "Bader charges", "method": {"name": "r²SCAN, with Bader's analysis of the density", "program": "our DFT code", "known_error": "In our tests on over 100 crystals, our DFT code's and VASP's mean charges of an element differed by 0.01 e in the median, and by about 0.3 e at most, in perchlorates, where our DFT code's match a calculation with all the electrons."}, "notes": ["A Bader charge is not an oxidation state: in a salt it's usually smaller, and in an alloy it also counts how the atoms share the space.", "Our own script averages the atoms' charges, and gives any maximum of the density on a bond between two like atoms of a non-metal or metalloid to those atoms.", "Electrons between the atoms, as in an electride, count as an atom's unless the density has a maximum there.", "The values leave out spin–orbit coupling."], "caution": "The crystal's structure or ground state is in some doubt; see the notes after the results.", "values": {"mean_charges_e": {"Sr": 1.32, "Ir": -1.78, "Ge": -0.85}, "mean_basin_volumes_Å3": {"Sr": 21.6, "Ir": 38.1, "Ge": 31.1}}, "structure": {"cell": {"a": 4.335, "b": 4.786, "c": 10.839}, "sites": [["Sr", "2a", 0, 0, 0], ["Sr", "2b", 0.5, 0, 0.2889], ["Ir", "2a", 0, 0, 0.694], ["Ge", "2b", 0.5, 0, 0.5963]], "relaxed_in": "r²SCAN", "starting_structure": "a calculated one from the Open Quantum Materials Database"}, "ground_state": {"method": "r²SCAN", "program": "our DFT code", "energy_above_hull_meV_per_atom": 51, "magnetic_order": "none"}, "notes_on_the_results": {"notes": ["The remaining notes are on the crystal's structure and ground state.", "Another structure of this formula, one from Alexandria in space group R3m, lies 6 meV per atom below the crystal."]}, "run_times": {"this_property": ["Our DFT code, r²SCAN single point with Bader charges (4 atoms, 1,872 k-points): 43 s on 4 vCPUs (AMD EPYC)."]}}